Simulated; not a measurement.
{"formula": "LaMgZn2Ge2", "space_group": "P-3m1", "property": "orbital make-up of the electronic states", "method": {"name": "r²SCAN, with Löwdin's projections of the states", "program": "our DFT code", "known_error": "In our tests on 61 crystals, our DFT code and VASP agreed within 0.05 eV on a centre and 1 point on a share nine times in ten, but another choice of orbitals often changes a share by 10 to 60% of itself, and typically moves a centre by 0.1 eV, or by 0.3 for an early metal's d and 0.7 for a metal's p."}, "notes": ["Our DFT code projects the states on free atoms' orbitals, made orthogonal by Löwdin's method, and our own script averages over energy, so counts and shares are approximate.", "A shell's centre is the mean energy of the middle 80% of its filled states, over all its element's atoms, and its marks are the means around their 10% and 90% points. Its count includes its share of the bonds, so a formally empty shell has one too.", "In our tests against measurement (in arXiv:1505.05245 and arXiv:2007.11150), r²SCAN put the d states of Zn and Cd 1.6 to 3.2 eV too high.", "Energies are from the Fermi level, and states are counted down to −12 eV, or −17 for La 5d, Zn 3d, Ge 4s and Ge 4p. A shell may have gaps between its marks, so its centre is a mean and needn't be a level. Weight in a distant band can pull a mark far out, and the centre too.", "Densities of states are of both spins, and are converged to about 5%, except beside narrow peaks and in dips. Those at the Fermi level are averaged over about 0.1 eV, so beside a steep edge they take in its tail.", "The rest of the states lies in shells that aren't named, such as most elements' outer s, or in no orbital, as between the atoms. Most metals' empty p shells aren't projected on, so their neighbours' counts and shares take in part of that weight.", "The d shell of La is wide enough to take in part of the neighbours' states, so its weight in the filled states and at the Fermi level can be too high.", "The f shell of La is empty in the free atom, so its count is mixed in from other states, and its weight in the filled states and at the Fermi level depends much on the projection."], "values": {"filled_shells": {"La 5d": {"electrons_per_atom": 2.4, "centre_eV": -2.69, "lower_mark_eV": -7.8, "upper_mark_eV": -0.6}, "La 4f": {"electrons_per_atom": 0.2, "centre_eV": -1.64, "lower_mark_eV": -5.2, "upper_mark_eV": -0.2}, "Zn 3d": {"electrons_per_atom": 10.0, "centre_eV": -8.0, "lower_mark_eV": -8.2, "upper_mark_eV": -7.7}, "Ge 4s": {"electrons_per_atom": 1.6, "centre_eV": -8.92, "lower_mark_eV": -10.6, "upper_mark_eV": -4.3}, "Ge 4p": {"electrons_per_atom": 3.7, "centre_eV": -3.08, "lower_mark_eV": -6.2, "upper_mark_eV": -1.0}}, "states_at_the_fermi_level_per_eV_per_atom": 0.29, "mean_states_per_eV_per_atom_in_ranges_from_the_fermi_level": {"−1.5 to 0 eV": 0.31, "−0.3 to 0 eV": 0.29, "0 to 0.3 eV": 0.32, "0 to 1.5 eV": 0.47}, "shares_at_the_fermi_level_percent": {"La 5d": 28, "Ge 4p": 25, "La 4f": 6, "Ge 4s": 5, "Zn 3d": 1, "the rest": 35}, "states_at_the_fermi_level_per_eV_per_atom_of_its_element": {"La 5d": 0.49, "La 4f": 0.1, "Zn 3d": 0.011, "Ge 4s": 0.047, "Ge 4p": 0.22}}, "structure": {"cell": {"a": 4.407, "c": 7.089}, "sites": [["La", "1a", 0, 0, 0], ["Mg", "1b", 0, 0, 0.5], ["Zn", "2d", "1/3", "2/3", 0.3216], ["Ge", "2d", "1/3", "2/3", 0.7242]], "relaxed_in": "r²SCAN", "starting_structure": "a calculated one from the Alexandria database"}, "ground_state": {"method": "r²SCAN", "program": "our DFT code", "energy_above_hull_meV_per_atom": 60, "magnetic_order": "none"}, "notes_on_the_results": {"notes": ["Within 1.5 eV of the Fermi level the density of states, per eV and atom and averaged over about 0.1 eV, is highest (0.73) at the upper end of that range. Within 1.5 eV of the Fermi level it is lowest (0.25) at −0.65 eV."]}, "run_times": {"this_property": ["Our DFT code, r²SCAN single point with density of states (6 atoms, 405 k-points, 2,890-point k-mesh for the density of states): 12 s on 16 vCPUs (AMD EPYC)."]}}